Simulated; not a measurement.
{"formula": "SrCaMn2O6", "space_group": "Pmc2_1", "property": "surface energy and band edges", "of": {"face": "(0 1 0)", "termination": "2 O, with O at 0.99 Å beneath it as cut"}, "method": {"name": "r²SCAN+U (U = 1.7 eV on Mn) on a slab, with HSE06 for the band edges that are marked so", "program": "dft", "known_error": "Magnets with a gap are untested, and on ten faces of other crystals ionisation energies were on average 0.8 eV too low in r²SCAN and 0.4 eV off in HSE06, and up to 1.7 and 1.1 too low. No slab in those tests had a U."}, "notes": ["The slab was started in the crystal's magnetic order, and no other was tried at the face.", "The band edges are the crystal's own, and leave out the face's states in the gap.", "The moments are sizes, for each element's outermost atoms, however deep those lie. Each is within a sphere whose radius is about 0.4 of its atom's shortest bond, so a change in that bond at the face changes the value by that alone.", "The cut breaks 15.0 Sr–O (2.47 to 3.02 Å), 10.0 Ca–O (2.56 Å) and 10.0 Mn–O (1.91 Å) bonds per nm², besides 5.0 Ca–O (2.98 Å) contacts, for the two new faces together.", "With a U, the d or f electrons at a face may have several states, and no other was sought.", "The slab is bare and stoichiometric. A learned potential (PET-OMat) chose its cut and starting positions, from which r²SCAN+U relaxed it, with its middle held. A reconstruction may have been missed.", "The remaining notes are on the crystal's structure and ground state.", "In our tests on oxides, the gap in r²SCAN with a U missed measured ones by 0.5 eV on average, and was about as often too wide as too narrow.", "r²SCAN+U can choose the wrong magnetic order, or give one to a crystal that really has none."], "caution": "Some of these results are doubtful; see the notes after them.", "structure": {"cell": {"a": 7.527, "b": 5.333, "c": 5.313}, "sites": [["Sr", "2a", 0, 0.2468, 0], ["Ca", "2b", 0.5, 0.2517, 0.0373], ["Mn", "4c", 0.2546, 0.2489, 0.5149], ["O", "2a", 0, 0.2899, 0.5135], ["O", "2b", 0.5, 0.1909, 0.5048], ["O", "4c", 0.2327, 0.0239, 0.2395], ["O", "4c", 0.2841, 0.4753, 0.7881]], "relaxed_in": "r²SCAN+U (U = 1.7 eV on Mn)", "starting_structure": "a calculated one from the Materials Project", "slab": {"atoms": 60, "thickness_A": 16.0, "surface_cell": {"a": 5.31, "b": 7.53, "gamma": 90.0}}}, "values": {"surface_energy_J_per_m2": 1.35, "ionisation_energy_eV": 6.2, "electron_affinity_eV": 4.95, "ionisation_energy_hse06_eV": 6.95, "electron_affinity_hse06_eV": 4.65, "gap_at_face_eV": 1.12, "filled_surface_states_above_valence_top_eV": 0.12, "tensile_surface_stress_averaged_over_directions_N_per_m": 0.1, "outer_atoms_move_out_from_slab_middle_A": {"O": -0.19}, "moment_within_spheres_of_topmost_atoms_μB": {"Mn": 2.33}, "their_moment_within_spheres_in_the_crystal_μB": {"Mn": 2.51}}, "ground_state": {"method": "r²SCAN+U", "program": "dft", "energy_above_hull_meV_per_atom": 40, "magnetic_order": "antiferromagnetic"}, "notes_on_the_results": {"notes": ["The surface stress isn't converged with thickness: a thinner slab gives -0.3 N/m.", "Another cut of this face gives 1.33 J/m²."]}, "run_times": {"this_property": ["The learned potential PET-OMat, first guess at the structure, which DFT may not use (20 atoms): 9 s on 4 vCPUs (Intel Xeon).", "The learned potential PET-OMat, screening and relaxations of candidate slabs, 4 runs: from 81 s (at most 96 atoms, 1 face) to 5.8 min (at most 96 atoms, 10 faces) on 16 vCPUs, summing to 13 min.", "r²SCAN+U relaxation in a fixed cell, 11 runs (spin-polarised, cell with vacuum): from 98 s (40 atoms, 12 k-points, 8 steps) to 7.0 min (60 atoms, 49 k-points, 6 steps) on 16 vCPUs (Intel Xeon), summing to 38 min.", "r²SCAN+U single point, 23 runs (spin-polarised): from 24 s (20 atoms, 4×4×4 k-mesh) to 21 min (60 atoms, 121 k-points, cell with vacuum) on 16 vCPUs (Intel Xeon), summing to 83 min.", "r²SCAN+U single point (20 atoms, 60 k-points, spin-polarised): 74 s on 4 vCPUs (Intel Xeon).", "r²SCAN+U single point with band energies, 5 runs (spin-polarised, cell with vacuum): from 3.0 min (60 atoms, 12 k-points, bands at 22 k-points) to 24 min (60 atoms, 121 k-points, bands at 38 k-points) on 16 vCPUs (Intel Xeon), summing to 49 min.", "r²SCAN+U single point with band energies (20 atoms, 32 k-points, bands at 1 k-point, spin-polarised): 41 s on 4 vCPUs (Intel Xeon).", "HSE06 single point with band energies (20 atoms, 32 k-points, bands at 2 k-points, spin-polarised): 68 s on 16 vCPUs (AMD EPYC).", "HSE06 single point, 5 runs (spin-polarised, cell with vacuum): from 3.4 min (40 atoms, 6 k-points) to 11 min (40 atoms, 16 k-points) on 16 vCPUs (Intel Xeon), summing to 34 min.", "Together these used 59 vCPU-hours.", "These runs were for 5 cuts of its faces together."]}}